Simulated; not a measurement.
{"formula": "K2Al2O(PO4)2", "space_group": "P-1", "property": "effective masses", "method": {"name": "r²SCAN without spin–orbit coupling or phonons, as the bare bands' conductivity masses, averaged over each edge's carriers at 300 K", "program": "The DFT code and BoltzTraP2 26.3.1", "known_error": "We have no test on bands as narrow as its holes', whose masses depend strongly on the functional, and whose real carriers often hop as small polarons, while in our tests the electrons' masses of 12 semiconductors were 8% off HSE06's."}, "notes": ["A carrier's mass is the harmonic mean over directions.", "The distance to the next band is the least at one k-point, among the states within 0.1 eV of the edge.", "Coordinates of k are in the reciprocal axes of the conventional cell.", "The remaining notes are on the crystal's structure and ground state.", "The gap in r²SCAN is typically 20 to 30% too narrow, by our tests."], "structure": {"cell": {"a": 4.827, "b": 7.175, "c": 7.315, "alpha": 99, "beta": 105.49, "gamma": 109.92}, "sites": [["K", "2i", 0.1816, 0.8234, 0.6424], ["Al", "2i", 0.1672, 0.2398, 0.9764], ["P", "2i", 0.3702, 0.6645, 0.2441], ["O", "1a", 0, 0, 0], ["O", "2i", 0.0603, 0.6967, 0.2158], ["O", "2i", 0.28, 0.4285, 0.1994], ["O", "2i", 0.401, 0.2188, 0.5533], ["O", "2i", 0.4924, 0.7405, 0.0807]], "relaxed_in": "r²SCAN", "starting_structure": "a calculated one from the Open Quantum Materials Database"}, "values": {"electron_mass_mₑ": 0.52, "electron_masses_by_direction_mₑ": {"at 7° from b": 0.5, "across that direction": 0.53}, "electron_density_of_states_mass_mₑ": 0.52, "effective_density_of_conduction_states_at_300_K_per_cm3": 9.3e+18, "conduction_bottom_at": "Γ", "distance_to_the_next_conduction_band_eV": 2.47, "hole_mass_mₑ": 5.4, "hole_masses_by_direction_mₑ": {"at 10° from [1−11]": 3.5, "at 16° from [111]": 6.1, "at 31° from the normal to the bc plane": 9.3}, "hole_density_of_states_mass_mₑ": 4.9, "effective_density_of_valence_states_at_300_K_per_cm3": 2.7e+20, "valence_top_at": "zone-boundary point k = (−0.5, 0.5, 0.5)", "distance_to_the_next_valence_band_eV": 0.11}, "ground_state": {"method": "r²SCAN", "program": "dft", "energy_above_hull_meV_per_atom": 18, "magnetic_order": "none"}, "run_times": {"this_property": ["r²SCAN single point with band energies, 5 runs (15 atoms, 60 k-points): from 9 s (bands at 136 k-points) to 17 s (bands at 304 k-points) on 16 vCPUs (Intel Xeon), summing to 58 s.", "BoltzTraP2, band interpolation and Boltzmann transport (15 atoms, 5 bands, 629 irreducible k-points): 10 s on 4 vCPUs (AMD EPYC).", "Together these used 16 vCPU-minutes."]}}